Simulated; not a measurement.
{"material": "A free film of monoclinic (P2₁/c) HfO2 with (-101) faces, 8 layers of cations thick, at its crystal's own lattice, with 2 × (H2O taken up) on each face of the cell", "series": ["A free film of monoclinic (P2₁/c) HfO2 with (-101) faces, 8 layers of cations thick, at its crystal's own lattice, with both faces ended alike. What changes is the ending.", "A free film of HfO2 with faces that come from the fluorite cube's {110}, 8 layers of cations thick, at its crystal's own lattice, with 2 × (H2O taken up) on each face of the cell. What changes is the phase and its face.", "A free film of monoclinic (P2₁/c) HfO2 with (-101) faces, 8 layers of cations thick, at its crystal's own lattice, with n × (H2O taken up) on each face of the cell. What changes is the number n.", "A free film of a compound in the phase monoclinic (P2₁/c) with (-101) faces, 8 layers of cations thick, at its crystal's own lattice, with 2 × (H2O taken up) on each face of the cell. What changes is the compound."], "method": "Plane-wave PAW DFT in VASP 6.6.1, with static nuclei and a 600 eV cutoff, on a neutral periodic film of Hf16O36H8 with 14 Å of vacuum and a dipole correction. It was cut from the crystal's r²SCAN+rVV10 structure (indexed on a cell of 5.087, 5.183 and 5.249 Å at 90.0°, 99.3° and 90.0°), with a face of 5.183 × 6.693 Å at 90.0°. Energies are on a 2×1 k-mesh that is shifted off Γ. Levels are on a 2×2 one with Γ, which can miss a band's edge, and so are HSE06's energies, as differences from r²SCAN+rVV10's. One-shot HSE06 is HSE06's energy and levels on r²SCAN+rVV10's orbitals, without self-consistency. There is no vibrational energy, substrate or electrode. The learned potential PET-MAD, with an electrostatic term of ours, relaxed 740 arrangements of a face on 2 cuts of the crystal, with the inside held, and then 64 whole films. With its steps, r²SCAN+rVV10 relaxed 3 structures, and this is the lowest that keeps the phase. The others ended +0.09 and +0.14 eV from it. No larger cell was searched, and no other phase unless the film fell into it. Every atom was free, with no symmetry. The other functionals' values are single points on that structure and on its crystal's. By our own marks, a film keeps its phase if at most a twentieth of its middle layers' bonds break, as few are new, and as vectors they lie within 0.42 Å of the crystal's on average. A bond that moves by over 1.2 Å counts as broken.", "known_errors": ["r²SCAN+rVV10's adsorption energies of water, with no vibrations, against 10 heats measured on oxides' powders: 39% off on average (our mark is 25%), and 10 are too large in size; the changes between them are 59% off (mark 50%), and 26 of 33 go the right way. This missed our marks.", "r²SCAN+rVV10's adsorption energies of water and ammonia, with no vibrations, against 6 from thermal desorption off single faces of TiO2 and MgO: 24% off on average (our mark is 25%), and 5 are too large in size; the changes between them are 40% off (mark 50%), and 6 of 6 go the right way. This met our marks.", "r²SCAN+rVV10's surface energies with water, against 7 measured on powders: 62% off on average (our mark is 25%), and 0 are too large in size; the changes between them are 92% off (mark 50%), and 13 of 17 go the right way. This missed our marks.", "The crystals' ionisation energies in HSE06, one-shot or self-consistent, against 9 from photoemission on oxides and GaN: 7% off on average (our mark is 10%), and 3 are too large in size; the changes between them are 71% off (mark 50%), and 24 of 27 go the right way. This missed our marks.", "A search with twice the effort, from another seed, found a lower form, by over 0.02 J/m², in 3 of 34 films with an ending or moved ions that keep their phase. The largest gain was 0.09 J/m², or 8% of their mean surface energy.", "The records give the forms so found, but a film with no such start may have missed as much.", "With hydrogen on the faces, the levels depend on which of several nearly tied arrangements is lowest. In 33 of our first 94 watered films with several forms, those within 0.1 eV of each other differed by over 0.5 eV in the vacuum's step, and by up to 1.9 eV, or 30% of an ionisation energy.", "In PBEsol, Quantum ESPRESSO's energies for each area differ from VASP's by 1.1% on average, in 82 of our bare films.", "On average over the 348 of our bare HfO2 films that had both, one-shot HSE06 differs from self-consistent HSE06 by 0.3% in the energy for each area, +0.05 eV (+0.6%) in the ionisation energy and +0.13 eV (+2.5%) in the gap.", "Another code, our DFT code, with its own PAW files, puts the polar, antipolar and tetragonal crystals' r²SCAN+rVV10 energies over the monoclinic's within 2.1 meV per cation of VASP's, and within 3.5%."], "thickness_at_the_crystal's_density_nm": 1.57, "r²SCAN+rVV10_phase": "Of the 78 bonds that its middle has as cut, it has broken 0, and it has made 0 new. As vectors they lie 0.03 Å from the crystal's. The coordination there is 6.7. So it keeps its phase.", "energies": {"about": "The film's energy over that of its crystal and the gases, for the area of its two faces, so it's their mean. The cell takes up 4 H2O, as free molecules at 0 K.", "surface_energy_J_per_m2": {"r²SCAN+rVV10": 0.241, "r²SCAN": 0.123, "PBEsol": 0.072, "LDA": -0.036, "one-shot HSE06": 0.134, "spread_as_percent_of_the_main_value": 115}, "the_compound's_usual_phase": "monoclinic (P2₁/c)", "the_film's_energy_over_that_phase's_crystal_and_the_gases_meV_per_cation": {"r²SCAN+rVV10": 65.3, "r²SCAN": 33.2, "PBEsol": 19.4, "LDA": -9.7, "one-shot HSE06": 36.3}, "coverage": "5.77 × (H2O taken up) per nm²", "energy_of_the_change_from_the_bare_film_eV": {"for": "each (H2O taken up)", "r²SCAN+rVV10": -1.742, "r²SCAN": -1.616, "PBEsol": -1.541, "LDA": -1.894, "one-shot HSE06": -1.449, "methods_agree_on_the_sign": "yes"}}, "r²SCAN+rVV10_stress": {"about": "The film's stress beyond its crystal's, as the mean of its two faces. It's positive where a face would shrink, and x is along the cell's first axis.", "surface_stress_N_per_m": {"xx": 0.68, "yy": 1.29, "xy": 0.01}}, "levels_eV": {"the_top's_vacuum_over_the_bottom's": {"r²SCAN+rVV10": 0.0, "r²SCAN": 0.0, "PBEsol": 0.0, "LDA": 0.0}, "about_the_edges": "Against the vacuum beside each face. The film's own edges are its last filled and first empty levels, wherever in the film they lie. The crystal's edges are those of the bulk, placed by the mean potential at the middle layers' cations, so they leave out surface states and confinement.", "the_film's_own_edges": {"r²SCAN+rVV10": {"top": {"ionisation_energy": 6.57, "electron_affinity": 1.91}, "bottom": {"ionisation_energy": 6.57, "electron_affinity": 1.91}, "gap": 4.65}, "one-shot HSE06": {"top": {"ionisation_energy": 7.3, "electron_affinity": 1.44}, "bottom": {"ionisation_energy": 7.3, "electron_affinity": 1.44}, "gap": 5.86}}, "the_crystal's_edges": {"r²SCAN+rVV10": {"top": {"ionisation_energy": 6.55, "electron_affinity": 2.0}, "bottom": {"ionisation_energy": 6.55, "electron_affinity": 2.0}, "gap": 4.55}, "one-shot HSE06": {"top": {"ionisation_energy": 7.29, "electron_affinity": 1.53}, "bottom": {"ionisation_energy": 7.29, "electron_affinity": 1.53}, "gap": 5.76}}, "change_in_the_crystal's_ionisation_energy_from_the_bare_film_as_the_faces'_mean": {"r²SCAN+rVV10": -0.49, "one-shot HSE06": -0.49, "methods_agree_on_the_sign": "yes"}}, "r²SCAN+rVV10_structure": {"about": "Coordinations are Hoppe's effective ones, with their weighted bond lengths. An anion's charge is Bader's, with its hydrogens'. A face's anions are those down to 1.2 Å under its outer layer of cations.", "space_group_within_0.05_A": "P1", "its_cut_leaves_two_like_faces": true, "the_crystal": {"coordination": 6.8, "bond_A": 2.125, "bader_charge_e": 2.65, "anions": ["4 O on 3 cations at 2.08 Å, -1.30 e", "4 O on 4 cations at 2.19 Å, -1.35 e"]}, "layers_of_cations_from_the_top": {"coordination": [6.2, 6.8, 6.7, 6.8, 6.8, 6.7, 6.8, 6.2], "bond_A": [2.109, 2.126, 2.126, 2.125, 2.125, 2.126, 2.126, 2.109], "bader_charge_e": [2.65, 2.65, 2.65, 2.65, 2.65, 2.65, 2.65, 2.65]}, "spacings_between_them_A": [1.89, 2.006, 1.972, 1.969, 1.972, 2.006, 1.89], "their_changes_from_the_crystal's_percent": [-4.0, 1.9, 0.2, 0.0, 0.2, 1.9, -4.0], "each_face's_anions_and_any_foreign_ones_inside": {"top": ["4 O on 3 cations at 2.09 Å, -1.31 e", "1 OH on 1 cation at 2.00 Å, -0.68 e", "1 OH on 2 cations at 2.23 Å, -0.69 e", "1 OH2 on 1 cation at 2.25 Å, +0.02 e"], "bottom": ["4 O on 3 cations at 2.09 Å, -1.31 e", "1 OH on 1 cation at 2.00 Å, -0.68 e", "1 OH on 2 cations at 2.23 Å, -0.69 e", "1 OH2 on 1 cation at 2.25 Å, +0.02 e"]}, "cell_A": [[5.183, 0.0, 0.0], [0.0, 6.693, 0.0], [0.0, 0.0, 33.3]], "fractional_positions": {"H": "0.0742 0.2180 0.7892; 0.8905 0.8107 0.7652; 0.4915 0.7320 0.7418; 0.4797 0.5047 0.7380; 0.9793 0.0102 0.2619; 0.9915 0.7829 0.2581; 0.3906 0.7041 0.2348; 0.5795 0.2991 0.2108", "O": "0.0104 0.1084 0.7736; 0.3659 0.6216 0.7414; 0.8381 0.7964 0.7375; 0.7573 0.3860 0.7112; 0.2288 0.3168 0.6994; 0.1756 0.8924 0.6839; 0.6632 0.0571 0.6755; 0.7453 0.6462 0.6533; 0.2601 0.5777 0.6435; 0.3330 0.1545 0.6210; 0.8349 0.3211 0.6165; 0.7540 0.9028 0.5930; 0.2365 0.8330 0.5847; 0.1564 0.4166 0.5610; 0.6557 0.5791 0.5573; 0.7369 0.1630 0.5337; 0.2539 0.0926 0.5256; 0.3354 0.6764 0.5018; 0.8355 0.8385 0.4982; 0.7538 0.4222 0.4744; 0.2369 0.3518 0.4663; 0.1556 0.9357 0.4427; 0.6565 0.0982 0.4389; 0.7364 0.6819 0.4153; 0.2540 0.6121 0.4070; 0.3349 0.1939 0.3834; 0.8332 0.3605 0.3790; 0.7600 0.9372 0.3565; 0.2454 0.8687 0.3467; 0.1630 0.4578 0.3244; 0.6754 0.6224 0.3161; 0.7287 0.1981 0.3006; 0.2574 0.1289 0.2888; 0.3375 0.7185 0.2625; 0.8657 0.8932 0.2585; 0.5121 0.4074 0.2264", "Hf": "0.9625 0.1052 0.7141; 0.0376 0.5958 0.6974; 0.5375 0.3467 0.6579; 0.4551 0.8689 0.6401; 0.9540 0.6084 0.5967; 0.0368 0.1276 0.5808; 0.5365 0.8689 0.5378; 0.4543 0.3865 0.5213; 0.9543 0.1284 0.4787; 0.0365 0.6460 0.4621; 0.5368 0.3874 0.4191; 0.4539 0.9065 0.4033; 0.9551 0.6460 0.3599; 0.0375 0.1683 0.3420; 0.5375 0.9190 0.3026; 0.4625 0.4097 0.2859"}}, "run_times": ["a crystal's r²SCAN+rVV10 relaxation in VASP, with steps from PET-MAD (12 atoms): 473 s on 16 vCPUs (AMD EPYC).", "a search of the faces with the learned potential PET-MAD, 7 runs (48 to 60 atoms): 101 to 466 s each on 16 vCPUs (AMD EPYC, Intel Xeon).", "a film's r²SCAN+rVV10 relaxation in VASP, with steps from PET-MAD, 4 runs (48 to 60 atoms): 478 to 1,582 s each on 16 vCPUs (AMD EPYC).", "relaxations with the learned potential PET-MAD, 4 runs (48 to 60 atoms): 25 to 50 s each on 8 vCPUs (AMD EPYC, Intel Xeon).", "a film's single points in VASP, in r²SCAN+rVV10, r²SCAN, PBEsol and the LDA, with Bader's charges by critic2, 2 runs (48 to 60 atoms): 663 to 883 s each on 16 vCPUs (AMD EPYC).", "a film's one-shot HSE06 single point in VASP, after one in r²SCAN+rVV10, 2 runs (48 to 60 atoms): 652 to 871 s each on 16 vCPUs (AMD EPYC).", "a crystal's single points in VASP, in r²SCAN+rVV10, r²SCAN, PBEsol and the LDA, with Bader's charges by critic2 (12 atoms): 165 s on 8 vCPUs (Intel Xeon).", "a crystal's one-shot HSE06 single point in VASP, after one in r²SCAN+rVV10, 2 runs (12 atoms): 103 to 135 s each on 8 vCPUs (AMD EPYC, Intel Xeon).", "a crystal's single points in VASP, in r²SCAN+rVV10, r²SCAN, PBEsol and the LDA, with Bader's charges by critic2 (12 atoms): 176 s on 16 vCPUs (AMD EPYC).", "a film's HSE06 single point in VASP, after one in r²SCAN+rVV10 (48 atoms): 3,932 s on 32 vCPUs (AMD EPYC).", "a crystal's HSE06 single point in VASP, after one in r²SCAN+rVV10 (12 atoms): 998 s on 16 vCPUs (AMD EPYC).", "a molecule's r²SCAN+rVV10 relaxation in VASP, and its single points in the other functionals (3 atoms): 457 s on 16 vCPUs (AMD EPYC)."]}